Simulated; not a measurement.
{"formula": "LiAg5Br8", "space_group": "I-4", "property": "electric field gradients and quadrupole couplings", "method": {"name": "r²SCAN+rVV10", "program": "dft", "known_error": "In our tests on 74 crystals, 83 quadrupole couplings of various elements lay typically 10% from the measured ones, and within 25% four times in five, though small ones can be far off."}, "notes": ["The gradients are for atoms at rest. Vzz is the tensor's principal value of largest size. A coupling is the size of eQVzz/h, for the isotope's tabulated quadrupole moment Q (Stone, IAEA, INDC(NDS)-0833, 2021). A site's number counts its element's sites in the structure's order."], "caution": "Some of these results are doubtful; see the notes after them.", "values": {"sites": {"Li": {"Vzz_1e21_V_per_m2": 0.1, "asymmetry": 0.0, "isotope": "7Li", "quadrupole_coupling_size_MHz": 0.099, "highest_NQR_line_MHz": 0.05}, "Ag1": {"Vzz_1e21_V_per_m2": 4.8, "asymmetry": 0.0}, "Ag2": {"Vzz_1e21_V_per_m2": 1.62, "asymmetry": 0.51}, "Br1": {"Vzz_1e21_V_per_m2": 19.5, "asymmetry": 0.76, "Vzz_axis": "towards a neighbouring Ag", "isotope": "79Br", "quadrupole_coupling_size_MHz": 146, "highest_NQR_line_MHz": 79.7}, "Br2": {"Vzz_1e21_V_per_m2": 23.4, "asymmetry": 0.65, "Vzz_axis": "at right angles to c (towards a neighbouring Ag)", "isotope": "79Br", "quadrupole_coupling_size_MHz": 174, "highest_NQR_line_MHz": 93.0}}}, "structure": {"cell": {"a": 9.167, "c": 8.322}, "sites": [["Li", "2a", 0, 0, 0], ["Ag", "2c", 0, 0.5, 0.25], ["Ag", "8g", 0.2268, 0.2501, 0.6301], ["Br", "8g", 0.042, 0.2271, 0.365], ["Br", "8g", 0.0403, 0.2628, 0.8952]], "relaxed_in": "r²SCAN+rVV10", "starting_structure": "a calculated one from the Alexandria database"}, "ground_state": {"method": "r²SCAN+rVV10", "program": "dft", "energy_above_hull_meV_per_atom": 22, "magnetic_order": "none"}, "notes_on_the_results": {"notes": ["By Löwdin's projections, Br1's p orbital along the axis of Vzz holds 1.73 electrons, and the two across it 1.87 each on average; Br2's p orbital along the axis of Vzz holds 1.72 electrons, and the two across it 1.90 each on average. These counts move charge from anions to cations, so they compare only between sites with like neighbours, and to about 0.03 electron. In our tests an imbalance of under 0.2 electron followed the gradient poorly.", "At Li, Ag1 and Ag2, a coarser mesh of k-points may change the gradient by up to a quarter, or by 0.04 × 10²¹ V/m² where it is small.", "The remaining notes are on the crystal's structure and ground state.", "The ground state's Fermi level lies about 0.3 eV below a gap of about 2.1 eV, with 2 holes between them for every 14 atoms.", "By the formula's charges, there are holes on its Ag or its anions, which r²SCAN+rVV10 may spread too far. So the real crystal may have moments or a gap, as most other salts with such holes do in our calculations."]}, "run_times": {"this_property": ["r²SCAN+rVV10 single point with electric field gradients, 2 runs (14 atoms): 16 s (256 k-points) and 28 s (576 k-points) on 16 vCPUs (Intel Xeon).", "r²SCAN+rVV10 single point (14 atoms, 256 k-points): 14 s on 16 vCPUs (AMD EPYC).", "Together these used 15 vCPU-minutes."]}}